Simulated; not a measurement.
{"series": "XPS lines: P in place of the X (X is the site's own atom), at the dangling bond that H114 leaves in a stack of HfO₂/SiO₂ on Si(001), and in stacks of the same bonding, by the channel's share of Ge", "what_changes": "the channel's share of Ge. The atom with the hole differs too, as each member says", "about": "These values are gathered from the members' own records, and the series may have further members that aren't given here. A pair of members is compared in the methods that have both. The methods disagree on it if two put it in opposite orders, each by more than any stated margin, and it's otherwise too close to tell if one is within that margin. Signs are counted likewise. A percentage is null where the mean size is within the margin. Agreement between methods doesn't show that they're right.", "quantities": [{"quantity": "the change that the defect makes in an atom's O 1s binding energy, in eV, with the defect in charge 0", "methods_and_checks": [{"for": ["0%: a dangling bond on Si, backed by two Si and one O, with P in place of the Si (built at H114 and Si4), 0.4 Å into the Si from interface 4: O110, bonded to the added P, with bonds to one P and one Si"], "about": "XPS binding energies by ΔSCF in VASP 6.6.1, with plane waves to 420 eV and PAW potentials, in the screened hybrid HSE06, the meta-GGA r²SCAN and the GGA PBEsol, each self-consistent. A binding energy is the total energy with one core electron taken from one atom, less the ground state's, with the atoms held. The valence electrons relax about the hole. The hole is spherical and has no spin, and the other core electrons are frozen, so there are no multiplets, spin–orbit splittings, satellites or widths. The structures were relaxed beforehand in our DFT code's HSE06. The runs have the one k-point (¼, ¼, ¼). The electron leaves the cell, and the hole's periodic images are removed by this study's own solution of Komsa and Pasquarello's model, with the layers' calculated optical permittivities. That leaves a lone hole at its nearest interface, with the thick layer on each side going on for ever, and with any layer of under 8.5 Å between them as it is. No layer has free carriers. The defect has the lowest form that a search found near its site, from starts that were built by rule or proposed by learned potentials. It's named as it was built, and its bonds show what it became. Only a few of the added and near atoms have a hole. Most near ones were picked for a bond to an added atom or for the largest change of their potential in our DFT code, so they aren't typical. Each charge has the spin that a search for lower electronic states found in our DFT code, and keeps it with the hole. Of the charges that stayed at the defect, those given are up to three that HSE06 has lowest as the Fermi level crosses the gap of Si, with the one at its top, and the neutral one of a bare O vacancy. None under −4 was tried, and those over +4 only for some impurities and added protons. The defect's own images are removed by that model too, with static permittivities, and its cell is lined up with the clean stack at the far atoms. Each binding energy is calculated as a difference from the same line in a gas, and put on an absolute scale by the measured O 1s at 539.9 eV in H₂O (as given in Huang, J. Chem. Theory Comput., 20, 7990, 2024). A shift uses no measured value. The valence edge of Si is its bulk's, at the layer's middle in the clean stack, in each functional's own bands, and a crystal's includes spin–orbit coupling. Its distance from this cell's last filled level is our DFT code's, with r²SCAN's for PBEsol. A measurement from the Fermi level is higher by that level's height over the edge. Against measurements, this study's HSE06 values (r²SCAN's at metals) were off on average by 0.32 eV (28.4%) in 55 shifts of atoms at interfaces or defects (with the right sign in 50 of the 51 of 0.3 eV or more), 0.33 eV (12.1%) in 16 shifts between layers (with the right sign in 16 of the 16 of 0.3 eV or more) and 0.42 eV (42% of a typical shift of 1 eV) in 38 lines counted from another element's or from a metal's Fermi level. Our marks are 25% with nine right signs in ten for each of the first two groups, and 0.5 eV for the third. By those, the first misses. Without GeO₂'s values, whose miss led us to change Ge's PAW file, the first group was 0.29 eV (26.6%) off, and the first misses. 49 more measured values have no calculated one. A measured peak's assignment to a bonding is itself often inferred, and some were measured on another shell, as Ga's and Ge's 3d. Of the shifts in the first two groups, O's 12 were 0.50 eV (32.1%) off. As a test of the frozen core, HSE06's shifts between gas molecules were set against all-electron ΔSCF in PySCF: O 1s was, on average over 15 shifts, 0.02 eV (1%) off. Each value is one atom's, in one small model, and atoms of one bonding differ by a few tenths of an eV in a glass. The core is frozen but for the hole."}, {"for": ["25%: a dangling bond on Si, backed by two Ge and one O, with P in place of the Si (built at H114 and Si4), 0.3 Å into the Si₀.₇₅Ge₀.₂₅ from interface 4: O110, bonded to the added P, with bonds to one P and one Si"], "about": "XPS binding energies by ΔSCF in VASP 6.6.1, with plane waves to 420 eV and PAW potentials, in the screened hybrid HSE06, the meta-GGA r²SCAN and the GGA PBEsol, each self-consistent. A binding energy is the total energy with one core electron taken from one atom, less the ground state's, with the atoms held. The valence electrons relax about the hole. The hole is spherical and has no spin, and the other core electrons are frozen, so there are no multiplets, spin–orbit splittings, satellites or widths. The structures were relaxed beforehand in our DFT code's HSE06. The runs have the one k-point (¼, ¼, ¼). The electron leaves the cell, and the hole's periodic images are removed by this study's own solution of Komsa and Pasquarello's model, with the layers' calculated optical permittivities. That leaves a lone hole at its nearest interface, with the thick layer on each side going on for ever, and with any layer of under 8.5 Å between them as it is. No layer has free carriers. The defect has the lowest form that a search found near its site, from starts that were built by rule or proposed by learned potentials. It's named as it was built, and its bonds show what it became. Only a few of the added and near atoms have a hole. Most near ones were picked for a bond to an added atom or for the largest change of their potential in our DFT code, so they aren't typical. Each charge has the spin that a search for lower electronic states found in our DFT code, and keeps it with the hole. Of the charges that stayed at the defect, those given are up to three that HSE06 has lowest as the Fermi level crosses the gap of Si₀.₇₅Ge₀.₂₅, with the one at its top, and the neutral one of a bare O vacancy. None under −4 was tried, and those over +4 only for some impurities and added protons. The defect's own images are removed by that model too, with static permittivities, and its cell is lined up with the clean stack at the far atoms. Each binding energy is calculated as a difference from the same line in a gas, and put on an absolute scale by the measured O 1s at 539.9 eV in H₂O (as given in Huang, J. Chem. Theory Comput., 20, 7990, 2024). A shift uses no measured value. The valence edge of Si₀.₇₅Ge₀.₂₅ is its bulk's, at the layer's middle in the clean stack, in each functional's own bands, and a crystal's includes spin–orbit coupling. Its distance from this cell's last filled level is our DFT code's, with r²SCAN's for PBEsol. A measurement from the Fermi level is higher by that level's height over the edge. Against measurements, this study's HSE06 values (r²SCAN's at metals) were off on average by 0.32 eV (28.4%) in 55 shifts of atoms at interfaces or defects (with the right sign in 50 of the 51 of 0.3 eV or more), 0.33 eV (12.1%) in 16 shifts between layers (with the right sign in 16 of the 16 of 0.3 eV or more) and 0.42 eV (42% of a typical shift of 1 eV) in 38 lines counted from another element's or from a metal's Fermi level. Our marks are 25% with nine right signs in ten for each of the first two groups, and 0.5 eV for the third. By those, the first misses. Without GeO₂'s values, whose miss led us to change Ge's PAW file, the first group was 0.29 eV (26.6%) off, and the first misses. 49 more measured values have no calculated one. A measured peak's assignment to a bonding is itself often inferred, and some were measured on another shell, as Ga's and Ge's 3d. Of the shifts in the first two groups, O's 12 were 0.50 eV (32.1%) off. As a test of the frozen core, HSE06's shifts between gas molecules were set against all-electron ΔSCF in PySCF: O 1s was, on average over 15 shifts, 0.02 eV (1%) off. Each value is one atom's, in one small model, and atoms of one bonding differ by a few tenths of an eV in a glass. The core is frozen but for the hole."}], "members": [{"member": "0%: a dangling bond on Si, backed by two Si and one O, with P in place of the Si (built at H114 and Si4), 0.4 Å into the Si from interface 4: O110, bonded to the added P, with bonds to one P and one Si", "HSE06": 0.17, "r²SCAN": 0.18, "PBEsol": 0.19}, {"member": "25%: a dangling bond on Si, backed by two Ge and one O, with P in place of the Si (built at H114 and Si4), 0.3 Å into the Si₀.₇₅Ge₀.₂₅ from interface 4: O110, bonded to the added P, with bonds to one P and one Si", "HSE06": 0.15, "r²SCAN": 0.17, "PBEsol": 0.18}], "agreement": {"margin": 0.1, "all methods": {"on_each_member's_sign": {"agree": 2, "disagree": 0}, "on_each_pair's_order": {"agree": 0, "disagree": 0, "too_close_to_tell": 1}}, "r²SCAN against HSE06": {"on_each_member's_sign": {"agree": 2, "disagree": 0}, "on_each_pair's_order": {"agree": 0, "disagree": 0, "too_close_to_tell": 1}, "mean_difference": 0.015, "mean_absolute_difference_as_percent_of_the_mean_size": 9.4, "mean_absolute_difference_in_changes_between_members_as_percent_of_their_mean_size": null}, "PBEsol against HSE06": {"on_each_member's_sign": {"agree": 2, "disagree": 0}, "on_each_pair's_order": {"agree": 0, "disagree": 0, "too_close_to_tell": 1}, "mean_difference": 0.025, "mean_absolute_difference_as_percent_of_the_mean_size": 15.6, "mean_absolute_difference_in_changes_between_members_as_percent_of_their_mean_size": null}}}, {"quantity": "the added atom's P 2p₃/₂ binding energy from the valence edge of the first layer, in eV, with the defect in charge 0", "methods_and_checks": [{"for": ["0%: a dangling bond on Si, backed by two Si and one O, with P in place of the Si (built at H114 and Si4), 0.4 Å into the Si from interface 4: P290, added, with bonds to two Si and one O"], "about": "XPS binding energies by ΔSCF in VASP 6.6.1, with plane waves to 420 eV and PAW potentials, in the screened hybrid HSE06, the meta-GGA r²SCAN and the GGA PBEsol, each self-consistent. A binding energy is the total energy with one core electron taken from one atom, less the ground state's, with the atoms held. The valence electrons relax about the hole. The hole is spherical and has no spin, and the other core electrons are frozen, so there are no multiplets, spin–orbit splittings, satellites or widths. The structures were relaxed beforehand in our DFT code's HSE06. The runs have the one k-point (¼, ¼, ¼). The electron leaves the cell, and the hole's periodic images are removed by this study's own solution of Komsa and Pasquarello's model, with the layers' calculated optical permittivities. That leaves a lone hole at its nearest interface, with the thick layer on each side going on for ever, and with any layer of under 8.5 Å between them as it is. No layer has free carriers. The defect has the lowest form that a search found near its site, from starts that were built by rule or proposed by learned potentials. It's named as it was built, and its bonds show what it became. Only a few of the added and near atoms have a hole. Most near ones were picked for a bond to an added atom or for the largest change of their potential in our DFT code, so they aren't typical. Each charge has the spin that a search for lower electronic states found in our DFT code, and keeps it with the hole. Of the charges that stayed at the defect, those given are up to three that HSE06 has lowest as the Fermi level crosses the gap of Si, with the one at its top, and the neutral one of a bare O vacancy. None under −4 was tried, and those over +4 only for some impurities and added protons. The defect's own images are removed by that model too, with static permittivities, and its cell is lined up with the clean stack at the far atoms. Each binding energy is calculated as a difference from the same line in a gas, and put on an absolute scale by the measured P 2p₃/₂ at 136.87 eV in PH₃ (as given in Perry, J. Am. Chem. Soc., 97, 4899, 1975, on an old scale that is probably about 0.2 eV low). A shift uses no measured value. The valence edge of Si is its bulk's, at the layer's middle in the clean stack, in each functional's own bands, and a crystal's includes spin–orbit coupling. Its distance from this cell's last filled level is our DFT code's, with r²SCAN's for PBEsol. A measurement from the Fermi level is higher by that level's height over the edge. Against measurements, this study's HSE06 values (r²SCAN's at metals) were off on average by 0.32 eV (28.4%) in 55 shifts of atoms at interfaces or defects (with the right sign in 50 of the 51 of 0.3 eV or more), 0.33 eV (12.1%) in 16 shifts between layers (with the right sign in 16 of the 16 of 0.3 eV or more) and 0.42 eV (42% of a typical shift of 1 eV) in 38 lines counted from another element's or from a metal's Fermi level. Our marks are 25% with nine right signs in ten for each of the first two groups, and 0.5 eV for the third. By those, the first misses. Without GeO₂'s values, whose miss led us to change Ge's PAW file, the first group was 0.29 eV (26.6%) off, and the first misses. 49 more measured values have no calculated one. A measured peak's assignment to a bonding is itself often inferred, and some were measured on another shell, as Ga's and Ge's 3d. As a test of the frozen core, HSE06's shifts between gas molecules were set against all-electron ΔSCF in PySCF: P 2p was, on average over 2 shifts, 0.44 eV (8%) too large. Each value is one atom's, in one small model, and atoms of one bonding differ by a few tenths of an eV in a glass. The core is frozen but for the hole."}, {"for": ["25%: a dangling bond on Si, backed by two Ge and one O, with P in place of the Si (built at H114 and Si4), 0.3 Å into the Si₀.₇₅Ge₀.₂₅ from interface 4: P290, added, with bonds to two Ge and one O"], "about": "XPS binding energies by ΔSCF in VASP 6.6.1, with plane waves to 420 eV and PAW potentials, in the screened hybrid HSE06, the meta-GGA r²SCAN and the GGA PBEsol, each self-consistent. A binding energy is the total energy with one core electron taken from one atom, less the ground state's, with the atoms held. The valence electrons relax about the hole. The hole is spherical and has no spin, and the other core electrons are frozen, so there are no multiplets, spin–orbit splittings, satellites or widths. The structures were relaxed beforehand in our DFT code's HSE06. The runs have the one k-point (¼, ¼, ¼). The electron leaves the cell, and the hole's periodic images are removed by this study's own solution of Komsa and Pasquarello's model, with the layers' calculated optical permittivities. That leaves a lone hole at its nearest interface, with the thick layer on each side going on for ever, and with any layer of under 8.5 Å between them as it is. No layer has free carriers. The defect has the lowest form that a search found near its site, from starts that were built by rule or proposed by learned potentials. It's named as it was built, and its bonds show what it became. Only a few of the added and near atoms have a hole. Most near ones were picked for a bond to an added atom or for the largest change of their potential in our DFT code, so they aren't typical. Each charge has the spin that a search for lower electronic states found in our DFT code, and keeps it with the hole. Of the charges that stayed at the defect, those given are up to three that HSE06 has lowest as the Fermi level crosses the gap of Si₀.₇₅Ge₀.₂₅, with the one at its top, and the neutral one of a bare O vacancy. None under −4 was tried, and those over +4 only for some impurities and added protons. The defect's own images are removed by that model too, with static permittivities, and its cell is lined up with the clean stack at the far atoms. Each binding energy is calculated as a difference from the same line in a gas, and put on an absolute scale by the measured P 2p₃/₂ at 136.87 eV in PH₃ (as given in Perry, J. Am. Chem. Soc., 97, 4899, 1975, on an old scale that is probably about 0.2 eV low). A shift uses no measured value. The valence edge of Si₀.₇₅Ge₀.₂₅ is its bulk's, at the layer's middle in the clean stack, in each functional's own bands, and a crystal's includes spin–orbit coupling. Its distance from this cell's last filled level is our DFT code's, with r²SCAN's for PBEsol. A measurement from the Fermi level is higher by that level's height over the edge. Against measurements, this study's HSE06 values (r²SCAN's at metals) were off on average by 0.32 eV (28.4%) in 55 shifts of atoms at interfaces or defects (with the right sign in 50 of the 51 of 0.3 eV or more), 0.33 eV (12.1%) in 16 shifts between layers (with the right sign in 16 of the 16 of 0.3 eV or more) and 0.42 eV (42% of a typical shift of 1 eV) in 38 lines counted from another element's or from a metal's Fermi level. Our marks are 25% with nine right signs in ten for each of the first two groups, and 0.5 eV for the third. By those, the first misses. Without GeO₂'s values, whose miss led us to change Ge's PAW file, the first group was 0.29 eV (26.6%) off, and the first misses. 49 more measured values have no calculated one. A measured peak's assignment to a bonding is itself often inferred, and some were measured on another shell, as Ga's and Ge's 3d. As a test of the frozen core, HSE06's shifts between gas molecules were set against all-electron ΔSCF in PySCF: P 2p was, on average over 2 shifts, 0.44 eV (8%) too large. Each value is one atom's, in one small model, and atoms of one bonding differ by a few tenths of an eV in a glass. The core is frozen but for the hole."}], "members": [{"member": "0%: a dangling bond on Si, backed by two Si and one O, with P in place of the Si (built at H114 and Si4), 0.4 Å into the Si from interface 4: P290, added, with bonds to two Si and one O", "HSE06": 129.6, "r²SCAN": 129.79, "PBEsol": 129.94}, {"member": "25%: a dangling bond on Si, backed by two Ge and one O, with P in place of the Si (built at H114 and Si4), 0.3 Å into the Si₀.₇₅Ge₀.₂₅ from interface 4: P290, added, with bonds to two Ge and one O", "HSE06": 129.79, "r²SCAN": 129.97, "PBEsol": 130.12}], "agreement": {"margin": 0.1, "all methods": {"on_each_member's_sign": {"agree": 2, "disagree": 0}, "on_each_pair's_order": {"agree": 1, "disagree": 0}}, "r²SCAN against HSE06": {"on_each_member's_sign": {"agree": 2, "disagree": 0}, "on_each_pair's_order": {"agree": 1, "disagree": 0}, "mean_difference": 0.185, "mean_absolute_difference_as_percent_of_the_mean_size": 0.1, "mean_absolute_difference_in_changes_between_members_as_percent_of_their_mean_size": 5.3}, "PBEsol against HSE06": {"on_each_member's_sign": {"agree": 2, "disagree": 0}, "on_each_pair's_order": {"agree": 1, "disagree": 0}, "mean_difference": 0.335, "mean_absolute_difference_as_percent_of_the_mean_size": 0.3, "mean_absolute_difference_in_changes_between_members_as_percent_of_their_mean_size": 5.3}}}]}